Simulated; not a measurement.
{"formula": "C20H20I2N8", "space_group": "P-1", "property": "band gap", "method": {"name": "HSE06, without phonons or spin–orbit coupling, but for the values that name the coupling", "program": "dft", "known_error": ""}, "notes": ["The change that spin–orbit coupling makes to the gap is from HSE06 made self-consistent with it.", "Coordinates of k are in the reciprocal axes of the conventional cell."], "values": {"band_gap_eV": 3.52, "gap_type": "indirect", "valence_top_at": "zone-boundary point k = (0, 0, 0.5)", "conduction_bottom_at": "zone-boundary point k = (0.5, −0.5, 0)", "least_direct_gap_eV": 3.58, "least_direct_gap_at": "zone-boundary point k = (0, 0, 0.5)", "band_gap_with_spin_orbit_eV": 3.51, "least_direct_gap_with_spin_orbit_eV": 3.57}, "structure": {"cell": {"a": 5.624, "b": 6.144, "c": 16.104, "alpha": 97.1, "beta": 89.76, "gamma": 102.57}, "sites": [["C", "2i", 0.0245, 0.0823, 0.0821], ["C", "2i", 0.0513, 0.167, 0.1734], ["C", "2i", 0.1089, 0.5178, 0.652], ["C", "2i", 0.1226, 0.5955, 0.3801], ["C", "2i", 0.1184, 0.8359, 0.9728], ["C", "2i", 0.1646, 0.2937, 0.4442], ["C", "2i", 0.1898, 0.7346, 0.6293], ["C", "2i", 0.2489, 0.4223, 0.7038], ["C", "2i", 0.2503, 0.6551, 0.9433], ["C", "2i", 0.3694, 0.343, 0.7496], ["H", "2i", 0.0058, 0.9722, 0.7896], ["H", "2i", 0.0567, 0.7086, 0.8091], ["H", "2i", 0.1276, 0.5078, 0.91], ["H", "2i", 0.1974, 0.7667, 0.3676], ["H", "2i", 0.2416, 0.2436, 0.1908], ["H", "2i", 0.2189, 0.0641, 0.5185], ["H", "2i", 0.3689, 0.8336, 0.65], ["H", "2i", 0.3352, 0.6039, 0.9961], ["H", "2i", 0.3923, 0.7138, 0.8995], ["H", "2i", 0.4556, 0.3028, 0.5188], ["N", "2i", 0.0584, 0.8282, 0.5824], ["N", "2i", 0.1401, 0.9205, 0.0536], ["N", "2i", 0.2576, 0.5051, 0.4268], ["N", "2i", 0.3032, 0.1991, 0.4897], ["I", "2i", 0.4273, 0.7744, 0.1716]], "relaxed_in": "r²SCAN+rVV10", "starting_structure": "a measured one from the Crystallography Open Database"}, "ground_state": {"method": "r²SCAN+rVV10", "program": "dft", "energy_above_hull_meV_per_atom": 294, "band_gap_eV": 2.69, "band_gap_with_spin_orbit_eV": 2.69, "magnetic_order": "none"}, "run_times": {"this_property": ["HSE06 single point with band energies (50 atoms, 18 k-points, bands at 6 k-points): 40 s on 32 vCPUs (Intel Xeon).", "HSE06 single point with band energies (50 atoms, 9 k-points, bands at 2 k-points): 12 s on 16 vCPUs (AMD EPYC).", "HSE06+SOC single point with band energies (50 atoms, 9 k-points, bands at 2 k-points): 4.0 min on 32 vCPUs (Intel Xeon).", "Together these used 2.6 vCPU-hours."]}}